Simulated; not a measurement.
{"reaction": "WCl5(NCMe) → WCl5 + MeCN", "what": "Loss of NCMe from (acetonitrile)pentachlorotungsten as a neutral molecule, in the gas", "ligands": {"NCMe": "acetonitrile"}, "about": "Each species is calculated as one uncharged molecule in vacuum, in its lowest form found, whatever its form in a real solid, liquid or vapour. Molecules are chosen to fill series, and some have never been made.", "series": ["Loss of NCMe from MCl5(NCMe) as a neutral molecule, in the gas", "Loss of L from WCl5L as a neutral molecule, in the gas"], "method": {"program": "The DFT code, in Gaussian basis sets, with all electrons and scalar relativity (X2C).", "structures": "Shapes, conformers and spins were searched with the learned potential OrbMol-v2. The lowest few of each spin were then relaxed in PBE0-D3(BJ), which also gave the harmonic vibrations. That used x2c-TZVPPall on C and H, and the energies' basis on other atoms.", "energies": "Single points on those structures, each with a search for lower electronic states, in x2c-TZVPPall (quadruple zeta from K on) with added diffuse functions, and with no counterpoise correction. Open shells are unrestricted, and so is a singlet where that lowers it. Each species has the spin that is lowest in ωB97M-V, which is the main method. ωB97M(2) is a double hybrid. Its second-order term can fail badly for a partly filled d shell, above all in the first row.", "CCSD(T)": "On restricted Hartree–Fock orbitals, in x2c-TZVPPall, plus MP2's change on going to x2c-QZVPPall with added diffuse functions. Hf to Hg instead have cc-pwCVTZ-PP and cc-pwCVQZ-PP, with core potentials. The valence is correlated, with any shells just under it, and the rest is frozen. It isn't extrapolated to a complete basis.", "thermal_terms": "An ideal gas at 1 bar, of rigid rotors with PBE0-D3(BJ)'s unscaled harmonic vibrations. The entropy of modes under about 100 cm⁻¹ is damped by Grimme's formula. Only one conformer counts, so entropies and free energies of floppy molecules are rough. All the methods share these terms, and the spin–orbit shift.", "charges_and_bond_orders": "Intrinsic charges and spin populations come from the DFT code's own form of intrinsic atomic orbitals, and bond orders are Wiberg–Mayer indices in similar orbitals.", "spin_orbit_coupling": "Its shift is that of self-consistent two-component PBE0, in a triple-zeta basis with spin–orbit core potentials on heavy atoms. A light degenerate radical has its first-order lowering instead, and a free F, Cl or Br atom has its hydride's shift plus that lowering (an atom's from the DFT code's built-in PBE atom)."}, "check_against_measurements": "On 25 measured binding enthalpies of neutral ligands (mostly CO on transition metals, and amines and ethers on group 13), ωB97M-V is off by a mean of 13 kJ/mol (12%), and misses the marks that were set beforehand. Its changes between like molecules are 52% off, and 23 of the 27 clear ones have the right sign. The other methods' mean errors are PBE0-D3(BJ) 14% (a miss), r²SCAN-D4 17% (a miss), ωB97M(2) 27% (a miss), CCSD(T) 9.9% on 18. CCSD(T)'s leaves out 2 cases with a free Cu atom or opposed spins, withheld by a rule made after this check showed that such values can be far off.", "check_of_the_search": "Of 139 random reactions that were searched again, with 2.5 times the effort and other random starts, 0 of 263 species and 2 of 32 saddles came out over 4 kJ/mol lower. The largest fall in a barrier was 41 kJ/mol (13%). The reaction enthalpies moved by a mean of 0.1 kJ/mol (0.04%). That leaves out 1 whose repeat hadn't ended.", "doubts": ["WCl5 has a degenerate ground state, whose spin–orbit lowering (about 13 kJ/mol to first order) is treated only roughly, and may be missed in part or wholly. Every method shares that error."], "products_less_reactants": {"enthalpy_at_298_K_kJ_per_mol": {"ωB97M-V": 72.7, "PBE0-D3(BJ)": 77.1, "r²SCAN-D4": 78.0, "ωB97M(2)": 79.2, "CCSD(T)": 74.2}, "agreement": "The 5 values agree on its sign. They span 6 kJ/mol, or 9% of ωB97M-V's.", "its_parts_kJ_per_mol": {"ωB97M-V electronic energy": 82.2, "spin–orbit shift": -3.5, "PBE0-D3(BJ) zero-point energy": -5.4, "heating to 298 K": -0.6}, "PBE0-D3(BJ)_entropy_at_298_K_J_per_mol_K": 143, "ωB97M-V_Gibbs_energy_at_1_bar_kJ_per_mol": {"298 K": 30, "500 K": 0, "700 K": -30}, "D3(BJ)_dispersion's_part_of_PBE0's_value_kJ_per_mol": 14.4}, "the_broken_bond_in_PBE0-D3(BJ)": {"ligand": "NCMe", "distances_Å": {"W–N": 2.176}, "bond_order": 0.39, "relaxed_force_constant_N_per_m": 120, "ligand's_intrinsic_charge_e": 0.2, "ligand's_Bader_charge_e": 0.07, "electronic_energy_to_part_the_unrelaxed_fragments_kJ_per_mol": 133, "their_relaxation_afterwards_kJ_per_mol": {"the rest": -46, "the ligand": -1}}, "ceilings_on_the_rate": {"method": "A rough ceiling, as no path was searched: the equilibrium constant, times the rate at which the two products would rejoin if every collision of hard spheres 5 Å across did so, and at most kT/h. A barrier to rejoining, a change of spin or the need to line up makes the real rate lower, perhaps by powers of ten. It's the forward rate alone, in the high-pressure limit, so a small molecule at a reactor's pressure can be far slower, and a surface far faster. The rates aren't checked against measurements, and an error of 10 kJ/mol changes one 8-fold at 300 °C. The methods share their entropies, whose error can be tenfold too, and isn't in the spread.", "200 °C": {"log10_of_the_rate_per_s": {"ωB97M-V": 9.4, "PBE0-D3(BJ)": 8.9, "r²SCAN-D4": 8.8, "ωB97M(2)": 8.7, "CCSD(T)": 9.2}, "spread_across_methods_in_powers_of_ten": 0.7, "in_ωB97M-V": {"set_by": "the products' parting", "ΔH_kJ_per_mol": 70, "log10_of_the_prefactor_of_exp(−ΔH/RT)_per_s": 17.1}}, "300 °C": {"log10_of_the_rate_per_s": {"ωB97M-V": 10.8, "PBE0-D3(BJ)": 10.4, "r²SCAN-D4": 10.3, "ωB97M(2)": 10.2, "CCSD(T)": 10.6}, "spread_across_methods_in_powers_of_ten": 0.6, "in_ωB97M-V": {"set_by": "the products' parting", "ΔH_kJ_per_mol": 69, "log10_of_the_prefactor_of_exp(−ΔH/RT)_per_s": 17.0}}, "400 °C": {"log10_of_the_rate_per_s": {"ωB97M-V": 11.7, "PBE0-D3(BJ)": 11.4, "r²SCAN-D4": 11.3, "ωB97M(2)": 11.2, "CCSD(T)": 11.6}, "spread_across_methods_in_powers_of_ten": 0.5, "in_ωB97M-V": {"set_by": "the products' parting", "ΔH_kJ_per_mol": 67, "log10_of_the_prefactor_of_exp(−ΔH/RT)_per_s": 17.0}}}, "species": [{"species": "WCl5(NCMe)", "name": "(acetonitrile)pentachlorotungsten", "formula": "C2H3Cl5NW", "spin": "doublet", "⟨S²⟩_in_ωB97M-V": 0.755, "starts_relaxed": {"by the learned potential": 48, "by DFT, until clearly higher": 1}, "in_PBE0-D3(BJ)": {"bonds_to_the_centre": [{"ligand": "Cl", "count": 2, "distances_Å": {"W–Cl": 2.281}, "bond_order": 0.94, "relaxed_force_constant_N_per_m": 222, "ligand's_intrinsic_charge_e": -0.26}, {"ligand": "Cl", "count": 2, "distances_Å": {"W–Cl": 2.321}, "bond_order": 0.83, "relaxed_force_constant_N_per_m": 203, "ligand's_intrinsic_charge_e": -0.35}, {"ligand": "Cl", "count": 1, "distances_Å": {"W–Cl": 2.254}, "bond_order": 1.0, "relaxed_force_constant_N_per_m": 270, "ligand's_intrinsic_charge_e": -0.25}, {"ligand": "NCMe", "count": 1, "distances_Å": {"W–N": 2.176}, "bond_order": 0.39, "relaxed_force_constant_N_per_m": 120, "ligand's_intrinsic_charge_e": 0.2}], "angles_degrees": {"Cl–W–Cl": [90, 91, 92, 99, 162, 177], "Cl–W–N": [81, 88, 89, 180]}, "centre's_charge_e": {"intrinsic": 1.28, "Bader": 2.42}, "centre's_intrinsic_spin_population": 0.83, "dipole_moment_D": 8.55, "highest_filled_level_eV": -6.37, "orbital_gap_eV": 2.37, "zero_point_energy_kJ_per_mol": 141.6, "entropy_at_298_K_J_per_mol_K": 506, "strongest_harmonic_infrared_bands_[cm⁻¹,km/mol]": [[353, 156], [372, 206], [404, 36], [1453, 27], [2435, 59]], "atoms_Å": "W 0.000 0.000 0.000; Cl 1.801 -1.350 0.369; Cl -2.123 0.717 -0.426; Cl 0.419 -0.084 -2.281; Cl 1.022 2.002 0.173; Cl -0.473 -0.023 2.272; C -2.154 -4.227 -0.360; C -1.502 -2.948 -0.252; N -0.985 -1.933 -0.167; H -2.918 -4.183 -1.136; H -2.619 -4.484 0.592; H -1.419 -4.990 -0.620"}}, {"species": "WCl5", "name": "tungsten pentachloride", "formula": "Cl5W", "spin": "doublet", "⟨S²⟩_in_ωB97M-V": 0.755, "starts_relaxed": {"by the learned potential": 16, "by DFT, until clearly higher": 6}, "in_PBE0-D3(BJ)": {"bonds_to_the_centre": [{"ligand": "Cl", "count": 2, "distances_Å": {"W–Cl": 2.3}, "bond_order": 0.88, "relaxed_force_constant_N_per_m": 226, "ligand's_intrinsic_charge_e": -0.32}, {"ligand": "Cl", "count": 2, "distances_Å": {"W–Cl": 2.233}, "bond_order": 1.04, "relaxed_force_constant_N_per_m": 250, "ligand's_intrinsic_charge_e": -0.21}, {"ligand": "Cl", "count": 1, "distances_Å": {"W–Cl": 2.219}, "bond_order": 1.07, "relaxed_force_constant_N_per_m": 264, "ligand's_intrinsic_charge_e": -0.18}], "angles_degrees": {"Cl–W–Cl": [89, 91, 116, 122, 177]}, "centre's_charge_e": {"intrinsic": 1.24, "Bader": 2.3}, "centre's_intrinsic_spin_population": 0.86, "dipole_moment_D": 0.67, "highest_filled_level_eV": -6.97, "orbital_gap_eV": 2.32, "zero_point_energy_kJ_per_mol": 17.0, "entropy_at_298_K_J_per_mol_K": 407, "strongest_harmonic_infrared_bands_[cm⁻¹,km/mol]": [[120, 22], [369, 156], [397, 149], [417, 9], [426, 81]], "atoms_Å": "W 0.000 0.000 0.000; Cl 0.737 0.326 -2.154; Cl -2.106 0.159 -0.725; Cl -0.787 -0.233 2.148; Cl 1.057 -1.947 0.122; Cl 0.979 1.917 0.596"}}, {"species": "MeCN", "name": "acetonitrile", "formula": "C2H3N", "smiles": "CC#N", "spin": "singlet"}], "run_times": ["search over shapes, conformers and spins, with the learned potential OrbMol-v2, 3 runs (6 to 12 atoms): 12 to 88 s each on 4 vCPUs (AMD EPYC).", "PBE0-D3(BJ) relaxations and vibrations, in the DFT code (12 atoms): 1,369 s on 8 vCPUs (AMD EPYC).", "single points in four functionals, with PBE0's charges and bond orders, in the DFT code (12 atoms): 443 s on 8 vCPUs (AMD EPYC).", "PBE0-D3(BJ) relaxations and vibrations, in the DFT code, 2 runs (6 atoms): 22 to 1,772 s each on 4 vCPUs (AMD EPYC).", "single points in four functionals, with PBE0's charges and bond orders, in the DFT code, 2 runs (6 atoms): 14 to 186 s each on 4 vCPUs (AMD EPYC).", "PBE0 single points without and with spin–orbit coupling, in the DFT code (12 atoms): 162 s on 8 vCPUs (AMD EPYC).", "CCSD(T) in a triple-zeta basis, and MP2 in a quadruple-zeta one, in the DFT code (12 atoms): 114 s on one H200.", "PBE0 single points without and with spin–orbit coupling, in the DFT code, 2 runs (6 atoms): 4 to 89 s each on 4 vCPUs (AMD EPYC).", "CCSD(T) in a triple-zeta basis, and MP2 in a quadruple-zeta one, in the DFT code (6 atoms): 639 s on 16 vCPUs (AMD EPYC).", "CCSD(T) in a triple-zeta basis, and MP2 in a quadruple-zeta one, in the DFT code (6 atoms): 6 s on 4 vCPUs (AMD EPYC).", "PBE0-D3(BJ) single points of the two unrelaxed fragments, in the DFT code (6 atoms): 39 s on 4 vCPUs (AMD EPYC)."]}